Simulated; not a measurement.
{"formula": "RbAgBe2F6", "space_group": "C2/c", "property": "relaxed structure and formation energy", "method": {"name": "r²SCAN", "program": "dft", "known_error": "On oxides and halides in our tests, it missed measured formation enthalpies by 0.07 eV per atom and volumes by 1% on average. Its competing phases and elements may have used any of our builds. Put on one zero, their energies agreed within 0.13 meV per atom in nine of ten, but about one magnetic run in fifty ended in another state."}, "notes": ["A learned potential took the relaxation's first steps, and DFT finished it. No distortion of lower symmetry was looked for, except any that an order of spins or orbitals brings, so the crystal may be unstable against one.", "The hull is built from a list of measured and predicted phases of these elements, in the same method. Most of those were relaxed by a learned potential and then loosely by DFT, which in a few left the potential's cell as it was.", "In our tests the cohesive energies of 22 transition metals missed by 0.4 eV per atom on average, and a compound carries its elements' errors in proportion.", "A label such as F1 counts that element's sites, in the structure's order.", "The formation energy is relative to bcc Rb, fcc Ag, hcp Be and F₂ molecules.", "Our list of phases has no other structure of this formula, so none was compared.", "r²SCAN puts Cu's and Ag's filled d levels too high, so such a compound's gap is typically 1 to 2 eV too narrow, and can close."], "values": {"formation_energy_eV_per_atom": -2.966, "energy_above_hull_meV_per_atom": 13, "cohesive_energy_eV_per_atom": 4.61, "band_gap_eV": 3.71, "gap_is_direct": false, "least_direct_gap_eV": 3.88, "density_g_per_cm3": 3.99, "volume_Å3_per_atom": 13.54, "magnetic_order": "none", "dimensions_of_bonding": 3, "is_polar": false, "nearest_neighbours_Å": {"Be–F": 1.51, "Ag–F": 2.45, "Rb–F": 2.78}, "neighbours": {"Rb": "10 F at 2.78 to 3.02 Å", "Ag": "6 F (2 at 2.45, 2 at 2.50 and 2 at 2.53 Å)", "Be": "4 F at 1.51 to 1.61 Å [BeF₄ tetrahedron, angles 103 to 117°]", "F1": "1 Be at 1.52 Å, 2 Ag at 2.45 and 2.53 Å and 1 Rb at 2.78 Å", "F2": "1 Be at 1.51 Å, 1 Ag at 2.50 Å and 2 Rb at 2.87 and 3.02 Å", "F3": "2 Be at 1.60 and 1.61 Å (144° apart) and 2 Rb at 2.89 and 2.92 Å"}, "shortest_distances_of_other_pairs_Å": {"Be–Be": 3.05, "Ag–Ag": 3.33, "Rb–Ag": 3.36, "Ag–Be": 3.5, "Rb–Be": 3.52}, "lowest_mixture_of_other_formulas": [{"formula": "RbBe2F5", "space_group": "P1", "share_of_atoms": 0.533, "formation_energy_eV_per_atom": -3.434, "structure_is_from": "the Materials Project"}, {"formula": "Ag3BeF5", "space_group": "I4/mcm", "share_of_atoms": 0.3, "formation_energy_eV_per_atom": -1.949, "structure_is_from": "Alexandria"}, {"formula": "RbBeF3", "space_group": "Pnma", "share_of_atoms": 0.167, "formation_energy_eV_per_atom": -3.378, "structure_is_by_analogy": true}], "energy_above_that_mixture_meV_per_atom": 13}, "structure": {"cell": {"a": 10.26, "b": 10.534, "c": 5.03, "beta": 94.84}, "sites": [["Rb", "4e", 0, 0.1857, 0.25], ["Ag", "4e", 0, 0.6033, 0.25], ["Be", "8f", 0.2188, 0.0818, 0.7812], ["F", "8f", 0.1329, 0.4134, 0.1953], ["F", "8f", 0.148, 0.2076, 0.7588], ["F", "8f", 0.17, 0.0034, 0.0268]], "relaxed_in": "r²SCAN", "before_relaxation": {"source": "a calculated one from the Alexandria database", "space_group": "C2/c", "cell": {"a": 10.469, "b": 10.87, "c": 5.135, "beta": 96.84}, "sites": [["Rb", "4e", 0, 0.1843, 0.25], ["Ag", "4e", 0, 0.6043, 0.25], ["Be", "8f", 0.2203, 0.0804, 0.7907], ["F", "8f", 0.1319, 0.4117, 0.1758], ["F", "8f", 0.1475, 0.2013, 0.7572], ["F", "8f", 0.1743, 0.0055, 0.0364]]}}, "notes_on_the_results": {"notes": ["Through its 6 F, Ag shares edges with 2 Ag, and corners with 6 Be. Through its 4 F, Be shares corners with 3 Ag and 2 Be (Be–F–Be 144°). That count leaves out Rb.", "No moments survive from a start with parallel spins.", "The band gap is indirect, from the zone-boundary point k = (0, 1, 0) to Γ. The least direct gap lies at Γ. Here k is in the reciprocal axes of the conventional cell."]}, "run_times": {"relaxation_and_ground_state": ["The learned potential PET-MAD, first guess at the structure, which DFT may not use (20 atoms): 14 s on 4 vCPUs (Intel Xeon).", "r²SCAN single point (20 atoms, 30 k-points, spin-polarised): 35 s on 4 vCPUs (Intel Xeon).", "r²SCAN single point (20 atoms, 144 k-points): 12 s on 16 vCPUs (Intel Xeon).", "r²SCAN relaxation (20 atoms, 30 k-points, 5 steps): 7 s on 16 vCPUs (Intel Xeon).", "r²SCAN single point with band energies (20 atoms, 30 k-points, bands at 76 k-points): 9 s on 16 vCPUs (Intel Xeon).", "r²SCAN single point with band energies (20 atoms, 30 k-points, bands at 10 k-points): 19 s on 4 vCPUs (Intel Xeon).", "Together these used 12 vCPU-minutes."]}}